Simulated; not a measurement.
{"formula": "BaMg(SeO4)2", "space_group": "R-3", "property": "orbital make-up of the electronic states", "method": {"name": "r²SCAN, with Löwdin's projections of the states", "program": "our DFT code", "known_error": "In our tests on 61 crystals, our DFT code and VASP agreed within 0.05 eV on a centre and 1 point on a share nine times in ten, but another choice of orbitals often changes a share by 10 to 60% of itself, and typically moves a centre by 0.1 eV, or by 0.3 for an early metal's d and 0.7 for a metal's p."}, "notes": ["Our DFT code projects the states on free atoms' orbitals, made orthogonal by Löwdin's method, and our own script averages over energy, so counts and shares are approximate.", "A shell's centre is the mean energy of the middle 80% of its filled states, over all its element's atoms, and its marks are the means around their 10% and 90% points. Its count includes its share of the bonds, so a formally empty shell has one too.", "What a shell has below the lowest energy that is counted, as in the 2s bands of N, O and F, is left out, so its count can be short.", "Energies are from the valence-band top, and states are counted down to −12 eV, or −17 for Ba 5p. A shell may have gaps between its marks, so its centre is a mean and needn't be a level. Weight in a distant band can pull a mark far out, and the centre too.", "The shares of the highest filled and the lowest empty state are means over any states that are degenerate with them. Those within 0.3 eV can differ, since a flatter band nearby can outweigh that state.", "The empty d shell of Ba is projected on for the shares, and not for the counts.", "The d shell of Ba is wide enough to take in part of the neighbours' states, so its weight in the filled states can be too high.", "These states are calculated without spin–orbit coupling, which would split Ba 5p and Se 4p.", "The remaining notes are on the crystal's structure and ground state.", "The gap in r²SCAN is typically 20 to 30% too narrow, by our tests."], "caution": "Some of these results are doubtful; see the notes after them.", "values": {"filled_shells": {"Ba 5p": {"electrons_per_atom": 6.0, "centre_eV": -10.1, "lower_mark_eV": -10.1, "upper_mark_eV": -9.5}, "Se 4p": {"electrons_per_atom": 1.4, "centre_eV": -5.07, "lower_mark_eV": -5.7, "upper_mark_eV": -3.6}, "O 2p": {"electrons_per_atom": 5.0, "centre_eV": -1.94, "lower_mark_eV": -5.6, "upper_mark_eV": -0.2}}, "shares_within_0.3_eV_of_the_valence_band_top_percent": {"O 2p": 98, "Ba 5d": 1, "the rest": 1}, "shares_within_0.3_eV_of_the_conduction_band_bottom_percent": {"O 2p": 33, "Se 4p": 1, "Ba 5d": 1, "the rest": 65}, "shares_of_the_highest_filled_state_percent": {"O 2p": 98, "the rest": 2}, "shares_of_the_lowest_empty_state_percent": {"O 2p": 29, "Se 4p": 1, "Ba 5d": 1, "the rest": 68}}, "structure": {"cell": {"a": 5.044, "c": 22.519}, "sites": [["Ba", "3a", 0, 0, 0], ["Mg", "3b", 0, 0, 0.5], ["Se", "6c", 0, 0, 0.2417], ["O", "6c", 0, 0, 0.3151], ["O", "18f", 0.0129, 0.3612, 0.8882]], "relaxed_in": "r²SCAN", "starting_structure": "a calculated one from the Alexandria database"}, "ground_state": {"method": "r²SCAN", "program": "our DFT code", "energy_above_hull_meV_per_atom": 18, "magnetic_order": "none"}, "notes_on_the_results": {"notes": ["The highest energy at which Ba 5p holds most of the states is −10.01 eV, and the next band begins 0.45 eV above that.", "The rest of the states lies in shells that aren't named, such as most elements' outer s, or in no orbital, as between the atoms. At the conduction-band bottom it is so large that the named shells are a poor description. Most metals' empty p shells aren't projected on, so their neighbours' counts and shares take in part of that weight."]}, "run_times": {"this_property": ["Our DFT code, r²SCAN single point with density of states, 2 runs (12 atoms, 6×6×6 k-mesh, 13×13×13 k-mesh for the density of states): 18 to 19 s each on 16 vCPUs (AMD EPYC).", "Of these, the runs added for the analysis of the shells (methods run: r²SCAN) used 5.1 vCPU-minutes.", "Of these, the runs added for the analysis of the band edges (methods run: r²SCAN) used 4.8 vCPU-minutes.", "A calculation may also rest on runs that weren't added for it."]}}